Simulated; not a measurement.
{"fragment": "CHNH", "formula": "CH2N", "face": "Pt(111)", "about": "Part of a network of reactions for the thermal atomic layer deposition of Pt on itself. The slab was cut from the crystal at rev-vdW-DF2's lattice (a = 3.954 Å), and is 6.8 Å thick, with its lowest 50% of atoms held. In rev-vdW-DF2's tests of this slab with Cl, CO and an adatom, a finer k-mesh than the energies' moved an energy of adsorption by up to 0.02 eV (1.5%), a wider cell (where the site was the same) by 0.03 eV (1.7%), and more held layers by 0.04 eV (2.7%), where the percentages are of those energies' mean size.", "method": "Plane-wave PAW DFT. rev-vdW-DF2 made the structures and vibrations, from starts that learned potentials proposed, and r²SCAN+rVV10, optB88-vdW and RPBE are single points on those structures. optB88-vdW is close kin to rev-vdW-DF2, so their agreement shows little, and RPBE has no dispersion, so it binds large fragments too weakly. A star marks what is adsorbed. Each fragment is alone in its cell on a clean face, where a film that grows is crowded and rough. Energies are electronic, with no zero-point energy unless they say so. The slab is Pt76, with its lowest 38 atoms held, in a cell of 1.29 nm² by 22.5 Å, with a dipole correction. Its k-mesh is 2×2 shifted for structures and 3×3 shifted for energies, which are extrapolated from a Gaussian smearing of 0.2 eV. Each energy had a search for lower electronic states. rev-vdW-DF2's also tested for a magnet, and the other methods have spin only where it found one. Free molecules and solids were relaxed in rev-vdW-DF2 too, in cells and meshes of their own, and each method has one cutoff for them and the slab. Atoms count as bonded within 1.22 times the sum of their covalent radii plus 0.1 Å, and hollows of different stacking aren't told apart. Wavenumbers are with the slab held still, so by the reduced mass the stretch of a bond to one of its atoms is too low, by up to about half where that atom is much the lighter.", "search": "The learned potential PET-MAD relaxed 40 starts, which were made by docking it at random sites. It then tried 16 changes to the lowest. Another learned potential relaxed 96 more starts. DFT relaxed 3 of the proposed structures.", "known_errors": ["Against 9 binding energies of H, O and small molecules on Ru, Rh and Ir, derived from measurements, the mean absolute error was 0.33 eV (29% of the mean size) in rev-vdW-DF2, 0.49 (43%) in r²SCAN+rVV10, 0.33 (29%) in optB88-vdW and 0.29 (25%) in RPBE. In rev-vdW-DF2, all of them were too strong. RPBE's error is mostly that of NH₃ and two alkanes, which it binds too weakly or not at all. In rev-vdW-DF2, 7 differences between them of over 0.2 eV (0.61 on average) were 25% off, and 100% had the right sign. So rev-vdW-DF2 missed our pass mark (0.2 eV and 25%, with differences under 50% off and 85% right in sign). Trends between faces are barely tested. No measured case had a halogen, a precursor or a large ligand, or was on Mo or a compound.", "A random 75 early fragments were searched again, about three times as hard and from another seed. In rev-vdW-DF2 that found a state over 0.1 eV lower (3% of a mean formation energy) in 6 of them, by at most 0.8 eV. The larger ones among them had had about 50 to 65 starts on PET-MAD, where later ones have 112."], "formation_energy_eV": {"reaction": "CH4(g) + NH3(g) → CHNH* + 2.5 H2(g)", "rev-vdW-DF2": 1.11, "r²SCAN+rVV10": 1.14, "optB88-vdW": 1.11, "RPBE": 1.92, "range": "0.81 eV, 61% of their mean size (0.03 eV without RPBE)", "signs": "agree"}, "in_rev-vdW-DF2": {"bonded": "C to 1 Pt; N to 1 Pt", "bonds_to_the_slab_Å": {"C1–Pt(s)": [1.96], "N3–Pt(s)": [2.04]}, "own_bonds_Å": {"C1–H2": 1.1, "C1–N3": 1.29, "N3–H4": 1.02}, "bader_charge_e": -0.0, "bader_charges_e": {"C1": 0.59, "H2": 0.1, "N3": -1.1, "H4": 0.41}, "work_function_eV": {"clean": 5.95, "with_it": 5.16}, "d_band_centre_of_the_bonded_atoms_when_clean_eV": -2.18, "largest_move_of_a_slab_atom_Å": 0.16, "wavenumbers_cm-1": "109 272 286 462 555 603 860 1070 1247 1485 2996 3395", "poses_and_their_eV_above_it_on_the_structures_mesh": [["C to 1 Pt; N to 1 Pt", 0.0], ["C to 2 Pt; N to 1 Pt", 0.1]], "structure_Å": "C1 0.00 0.00 1.94; H2 -0.50 -0.33 2.87; N3 1.04 0.76 1.98; H4 1.45 1.09 2.86; Pt(s) -0.60 -0.52 0.16; Pt(s) 1.73 1.17 0.10"}, "run_times": ["a search for a fragment's poses with the learned potential PET-MAD (80 atoms): 195 s on 16 vCPUs (AMD EPYC).", "relaxations with a learned potential, and not DFT (80 atoms): 33 s on one shared H100.", "rev-vdW-DF2 relaxation of a slab, 4 runs (76 to 80 atoms): 85 to 167 s each on 16 vCPUs (AMD EPYC, Intel Xeon).", "rev-vdW-DF2 single point on a slab, with a search for lower electronic states, 4 runs (76 to 80 atoms): 46 to 908 s each on 16 vCPUs (AMD EPYC, Intel Xeon).", "r²SCAN+rVV10 single point on a slab, with a search for lower electronic states, 2 runs (76 to 80 atoms): 208 to 226 s each on 16 vCPUs (AMD EPYC).", "optB88-vdW single point on a slab, with a search for lower electronic states, 2 runs (76 to 80 atoms): 69 to 71 s each on 16 vCPUs (AMD EPYC).", "RPBE single point on a slab, with a search for lower electronic states, 2 runs (76 to 80 atoms): 63 to 78 s each on 16 vCPUs (AMD EPYC).", "rev-vdW-DF2 force constants of an adsorbate by finite differences in the DFT code (80 atoms): 843 s on 16 vCPUs (AMD EPYC)."]}